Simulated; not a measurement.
{"formula": "AgCuCdSiSe4", "space_group": "I-4", "property": "point defect", "of": {"defect": "Ag vacancy"}, "method": {"name": "DD-RSH-CAM supercell at one k-point, with the atoms held where r²SCAN left them after a search in PBEsol, and corrected for its size", "program": "VASP 6.6.1, with our DFT code for the band gap and the permittivities, and pydefect 0.10.1 for the correction"}, "notes": ["Charges from +1 to −1 were calculated, in a supercell of 48 atoms whose images lie 10.8 Å apart. There, at one mean-value k-point, away from Γ, VASP relaxed six defect structures with PBEsol, and then, with r²SCAN, the best at each charge that the defect held. A relaxation stops, often at its first step in the second functional, once it is predicted to gain under 4 meV more in the first or 8 meV in the second, and that gain is counted. One that runs out of steps may have up to 50 meV left. The size correction (after Kumagai and Oba) uses a static permittivity of 10.1 to 11.6 by axis.", "A shallow level's depth isn't the hybrid's own, since the model takes its mass and permittivity from the study in r²SCAN.", "The remaining notes are on the crystal's structure and ground state.", "r²SCAN puts Cu's and Ag's filled d levels too high, so such a compound's gap is typically 0.6 to 1.1 eV too narrow, and can close."], "caution": "Some of these results are doubtful; see the notes after them.", "values": {"host_band_gap_eV": 1.86, "stable_charges": [0, -1], "transition_levels": [{"charges": "0/-1", "above_valence_band_eV": 0.07, "below_conduction_band_eV": 1.78, "kind": "shallow acceptor"}]}, "structure": {"cell": {"a": 5.832, "c": 11.269}, "sites": [["Ag", "2a", 0, 0, 0], ["Cu", "2b", 0, 0, 0.5], ["Cd", "2c", 0, 0.5, 0.25], ["Si", "2d", 0, 0.5, 0.75], ["Se", "8g", 0.2054, 0.2622, 0.6265]], "relaxed_in": "r²SCAN", "starting_structure": "a calculated one from the Open Quantum Materials Database"}, "ground_state": {"method": "r²SCAN", "program": "our DFT code", "energy_above_hull_meV_per_atom": 12, "magnetic_order": "none"}, "notes_on_the_results": {"notes": ["VASP then ran DD-RSH-CAM on two of the defect's structures and on the perfect cell, with the atoms held. Those are the states that were stable in r²SCAN or might become so, and the hybrid hasn't tested any other charge. The valence-band top is the perfect cell's highest level, moved by r²SCAN's step from its k-point to the true top, and the gap of 1.9 eV is DD-RSH-CAM's by our DFT code. DD-RSH-CAM's share of exact exchange falls from 100% at short range to 12% at long range, which is the inverse of the crystal's electronic permittivity, and is half way between at 0.4 Å. In our tests DD-RSH-CAM gives Cu₂O its measured gap, but makes those of CuCl, CuBr and CuI 0.5 to 0.8 eV too wide.", "As the Fermi level rises through the gap, the defect's charge goes from 0 to −1. (0/−1) is shallow: no deeper state of its hole was found, and a hydrogen-like model with a calculated band mass of 0.66 free-electron masses binds it by roughly 0.073 eV. No positive state was found to be stable in the gap.", "Counting from the valence-band top, the study from r²SCAN's energies, in HSE06's gap of 1.4 eV, has (0/−1) shallow, about 0.073 eV from the valence-band top by a hydrogen-like model.", "At a charge of −1, its 4 nearest Se (at first 2.63 Å away) move about 0.2 Å inwards.", "In DD-RSH-CAM some of the charge is in a band at a charge of 0, so that state is left out.", "These further numbers aren't settled. A state at a charge of 0 isn't counted, since some of the charge is in a band. If it is counted, then by DD-RSH-CAM's own states, at 0 and −1, (0/−1) lies 0.27 eV above the valence-band top. The energy of so spread a hole depends on the cell. At its one k-point, the perfect crystal's highest filled level lies 0.09 eV below the valence-band top, and the hole gains up to 0.22 eV by exchange with itself."], "on_the_method": {"known_error": "This sort of defect wasn't checked systematically, but donors' levels deeper than 0.1 eV were 0.4 eV from measured ones on average, and anion vacancies' 0.2 eV."}}, "run_times": {"this_property": ["Our DFT code, r²SCAN DFPT permittivity and Born charges with their ground state (8 atoms, 200 k-points, further k-points of its own for the field's response): 57 s on 16 vCPUs (AMD EPYC).", "Our DFT code, RPA@r²SCAN dielectric matrix at one q-point with its ground state (8 atoms, 4 k-points, 799 empty bands, 150 eV screening cutoff): 18 s on 16 vCPUs (AMD EPYC).", "Our DFT code, DD-RSH-CAM single point (8 atoms, 75 k-points): 52 s on 16 vCPUs (AMD EPYC).", "Our DFT code, DD-RSH-CAM's screened stand-in single point with band energies (8 atoms, 75 k-points, bands at 1 k-point): 70 s on 16 vCPUs (AMD EPYC).", "Our DFT code, r²SCAN single point (8 atoms, 4×4×4 k-mesh): 8 s on 4 vCPUs (AMD EPYC).", "Our DFT code, HSE06 single point with band energies (8 atoms, 75 k-points, bands at 1 k-point): 58 s on 16 vCPUs (AMD EPYC).", "Our DFT code, r²SCAN single point with band energies (8 atoms, 5×5×5 k-mesh, bands at 4 k-points): 15 s on 4 vCPUs (AMD EPYC).", "Our DFT code, r²SCAN DFPT Γ-point phonons, permittivity and Born charges with their ground state (8 atoms, 200 k-points, further k-points of its own for the field's response): 75 s on 16 vCPUs (AMD EPYC).", "pydefect, finite-size charge corrections, 6 runs: 2 to 3 s each on 4 vCPUs (AMD EPYC), summing to 16 s.", "Its runs, timed or not, include those on the perfect crystal, and the semilocal search for the defect's structures."]}}